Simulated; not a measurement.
{"formula": "LiZnI3", "space_group": "P-1", "property": "band gap", "method": {"name": "HSE06, without phonons or spin–orbit coupling, but for the values that name the coupling", "program": "dft"}, "notes": ["HSE06's band edges were sought on its k-mesh, at points where the ground state's bands lie at or near their edges, and where its own levels pointed to a narrower gap. So a place that symmetry doesn't fix is usually taken from those bands, and is only rough.", "The change that spin–orbit coupling makes to the gap is from HSE06 made self-consistent with it.", "Coordinates of k are in the reciprocal axes of the conventional cell."], "caution": "The crystal's structure or ground state is in some doubt; see the notes after the results.", "values": {"band_gap_eV": 4.13, "gap_type": "indirect", "valence_top_at": "Γ", "conduction_bottom_at": "near k = (0.33, 0.32, −0.3)", "least_direct_gap_eV": 4.33, "least_direct_gap_at": "Γ", "band_gap_with_spin_orbit_eV": 3.85, "least_direct_gap_with_spin_orbit_eV": 4.05}, "structure": {"cell": {"a": 7.585, "b": 7.54, "c": 7.154, "alpha": 91.98, "beta": 89.44, "gamma": 119.42}, "sites": [["Li", "2i", 0.1892, 0.1568, 0.1446], ["Zn", "2i", 0.1863, 0.5142, 0.8551], ["I", "2i", 0.1747, 0.1736, 0.7546], ["I", "2i", 0.1716, 0.518, 0.2324], ["I", "2i", 0.4762, 0.8341, 0.7274]], "relaxed_in": "r²SCAN+rVV10", "starting_structure": "a calculated one from the Alexandria database"}, "ground_state": {"method": "r²SCAN+rVV10", "program": "dft", "energy_above_hull_meV_per_atom": 37, "band_gap_eV": 3.44, "band_gap_with_spin_orbit_eV": 3.2, "magnetic_order": "none"}, "notes_on_the_results": {"notes": ["The remaining notes are on the crystal's structure and ground state.", "The crystal's relaxation moved far from the starting structure."], "on_the_method": {"known_error": "In our tests on ten ionic halides to which it gave 4 to 6 eV, HSE06 was 1.1 to 2.6 eV narrower than the measured band gap."}}, "run_times": {"this_property": ["HSE06 single point with band energies, 2 runs (10 atoms): 11 s (18 k-points, bands at 1 k-point) and 29 s (3×3×3 k-mesh, bands at 10 k-points) on 16 vCPUs (Intel Xeon).", "HSE06+SOC single point with band energies (10 atoms, 18 k-points, bands at 1 k-point): 63 s on 32 vCPUs (Intel Xeon).", "Together these used 44 vCPU-minutes."]}}